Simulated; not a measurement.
{"formula": "Bi3BS6", "space_group": "Cmc2_1", "property": "electric field gradients and quadrupole couplings", "method": {"name": "r²SCAN", "program": "dft", "known_error": "In our tests on 74 crystals, 83 quadrupole couplings of various elements lay typically 10% from the measured ones, and within 25% four times in five, though small ones can be far off."}, "notes": ["The gradients are for atoms at rest. Vzz is the tensor's principal value of largest size. A coupling is the size of eQVzz/h, for the isotope's tabulated quadrupole moment Q (Stone, IAEA, INDC(NDS)-0833, 2021, and for Bi arXiv:2503.19488). A site's number counts its element's sites in the structure's order. The gradients are calculated with harder PAW data than usual, which can change the gradients at elements other than Bi by about a tenth.", "Spin–orbit coupling is left out, which can move the gradients at and beside Bi. In our tests it moved some heavy elements' by next to nothing, and Bi's in Bi₂Se₃ by over half.", "The remaining notes are on the crystal's structure and ground state.", "Without spin–orbit coupling, the gap in r²SCAN of a compound of Pb, Bi or Po can be far wider than the real one, as it is in PbTe and Bi₂Te₃.", "With spin–orbit coupling a gap in r²SCAN is usually too narrow, so it needn't be nearer the real one than the gap without."], "caution": "Some of these results are doubtful; see the notes after them.", "values": {"sites": {"Bi1": {"Vzz_1e21_V_per_m2": 4.69, "asymmetry": 0.93, "Vzz_axis": "at 50° to its shortest bond (to S)", "isotope": "209Bi", "quadrupole_coupling_size_MHz": 47.9, "highest_NQR_line_MHz": 7.39}, "Bi2": {"Vzz_1e21_V_per_m2": -17.0, "asymmetry": 0.68, "Vzz_axis": "towards a neighbouring S", "isotope": "209Bi", "quadrupole_coupling_size_MHz": 174, "highest_NQR_line_MHz": 27.8}, "B": {"Vzz_1e21_V_per_m2": -0.35, "asymmetry": 0.39, "isotope": "11B", "quadrupole_coupling_size_MHz": 0.344, "highest_NQR_line_MHz": 0.176}, "S1": {"Vzz_1e21_V_per_m2": 9.61, "asymmetry": 0.16, "isotope": "33S", "quadrupole_coupling_size_MHz": 16.1, "highest_NQR_line_MHz": 8.1}, "S2": {"Vzz_1e21_V_per_m2": 6.21, "asymmetry": 0.47, "isotope": "33S", "quadrupole_coupling_size_MHz": 10.4, "highest_NQR_line_MHz": 5.4}, "S3": {"Vzz_1e21_V_per_m2": -7.71, "asymmetry": 0.65, "isotope": "33S", "quadrupole_coupling_size_MHz": 12.9, "highest_NQR_line_MHz": 6.91}, "S4": {"Vzz_1e21_V_per_m2": 3.31, "asymmetry": 0.44, "isotope": "33S", "quadrupole_coupling_size_MHz": 5.56, "highest_NQR_line_MHz": 2.87}}}, "structure": {"cell": {"a": 10.808, "b": 13.447, "c": 6.423}, "sites": [["Bi", "4a", 0, 0.1059, 0], ["Bi", "8b", 0.1842, 0.3932, 0.0679], ["B", "4a", 0, 0.3053, 0.6242], ["S", "4a", 0, 0.2889, 0.3272], ["S", "4a", 0, 0.44, 0.734], ["S", "8b", 0.1474, 0.2451, 0.7522], ["S", "8b", 0.16, 0.0232, 0.2939]], "relaxed_in": "r²SCAN", "starting_structure": "a calculated one from the Alexandria database"}, "ground_state": {"method": "r²SCAN", "program": "dft", "energy_above_hull_meV_per_atom": 73, "magnetic_order": "none"}, "notes_on_the_results": {"notes": ["By Löwdin's projections, Bi1's p orbital along the axis of Vzz holds 0.69 electrons, and the two across it 0.71 each on average; Bi2's p orbital along the axis of Vzz holds 0.73 electrons, and the two across it 0.70 each on average. These counts move charge from anions to cations, so they compare only between sites with like neighbours, and to about 0.03 electron. In our tests an imbalance of under 0.2 electron followed the gradient poorly.", "Where the asymmetry is near 1, Vzz's sign and axis say little."]}, "run_times": {"this_property": ["r²SCAN single point with electric field gradients (20 atoms, 90 k-points, 800 eV cutoff): 2.0 min on 4 vCPUs (AMD EPYC).", "r²SCAN single point (20 atoms, 90 k-points): 47 s on 4 vCPUs (AMD EPYC).", "Together these used 11 vCPU-minutes."]}}